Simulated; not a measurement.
{"formula": "TlHg3F7", "space_group": "C2/m", "property": "orbital make-up of the electronic states", "method": {"name": "r²SCAN, with Löwdin's projections of the states", "program": "our DFT code", "known_error": "In our tests on 61 crystals, our DFT code and VASP agreed within 0.05 eV on a centre and 1 point on a share nine times in ten, but another choice of orbitals often changes a share by 10 to 60% of itself, and typically moves a centre by 0.1 eV, or by 0.3 for an early metal's d and 0.7 for a metal's p."}, "notes": ["Our DFT code projects the states on free atoms' orbitals, made orthogonal by Löwdin's method, and our own script averages over energy, so counts and shares are approximate.", "A shell's centre is the mean energy of the middle 80% of its filled states, over all its element's atoms, and its marks are the means around their 10% and 90% points. Its count includes its share of the bonds, so a formally empty shell has one too.", "What a shell has below the lowest energy that is counted, as in the 2s bands of N, O and F, is left out, so its count can be short.", "Energies are from the valence-band top, and states are counted down to −12 eV, or −17 for Tl 6s and Hg 5d. A shell may have gaps between its marks, so its centre is a mean and needn't be a level. Weight in a distant band can pull a mark far out, and the centre too.", "The shares of the highest filled and the lowest empty state are means over any states that are degenerate with them. Those within 0.3 eV can differ, since a flatter band nearby can outweigh that state.", "These states are calculated without spin–orbit coupling, which would split Hg 5d and Tl 6p.", "The remaining notes are on the crystal's structure and ground state.", "Without spin–orbit coupling, the gap in r²SCAN of a halide of Tl or Pb is typically about 10% too narrow."], "caution": "Some of these results are doubtful; see the notes after them.", "structure": {"cell": {"a": 7.613, "b": 8.373, "c": 6.202, "beta": 115}, "sites": [["Tl", "2a", 0, 0, 0], ["Hg", "2b", 0, 0.5, 0], ["Hg", "4h", 0, 0.2667, 0.5], ["F", "2c", 0, 0, 0.5], ["F", "4i", 0.3731, 0, 0.2712], ["F", "8j", 0.1608, 0.2859, 0.2449]], "relaxed_in": "r²SCAN", "starting_structure": "a calculated one from the Alexandria database"}, "values": {"filled_shells": {"Tl 6s": {"electrons_per_atom": 1.9, "centre_eV": -1.91, "lower_mark_eV": -4.8, "upper_mark_eV": -0.1}, "Tl 6p": {"electrons_per_atom": 0.4, "centre_eV": -2.99, "lower_mark_eV": -5.2, "upper_mark_eV": -1.6}, "Hg 5d": {"electrons_per_atom": 9.9, "centre_eV": -4.24, "lower_mark_eV": -5.6, "upper_mark_eV": -1.6}, "F 2p": {"electrons_per_atom": 5.7, "centre_eV": -2.85, "lower_mark_eV": -5.3, "upper_mark_eV": -1.0}}, "shares_within_0.3_eV_of_the_valence_band_top_percent": {"Tl 6s": 50, "F 2p": 45, "Hg 5d": 3, "the rest": 2}, "shares_within_0.3_eV_of_the_conduction_band_bottom_percent": {"F 2p": 19, "Tl 6s": 9, "Tl 6p": 8, "Hg 5d": 1, "the rest": 64}, "shares_of_the_highest_filled_state_percent": {"Tl 6s": 54, "F 2p": 44, "Hg 5d": 1, "the rest": 1}, "shares_of_the_lowest_empty_state_percent": {"Tl 6s": 17, "F 2p": 17, "Hg 5d": 1, "the rest": 65}}, "ground_state": {"method": "r²SCAN", "program": "our DFT code", "energy_above_hull_meV_per_atom": 36, "magnetic_order": "none"}, "notes_on_the_results": {"notes": ["The rest of the states lies in shells that aren't named, such as most elements' outer s, or in no orbital, as between the atoms. At the conduction-band bottom it is so large that the named shells are a poor description. Most metals' empty p shells aren't projected on, so their neighbours' counts and shares take in part of that weight."]}, "run_times": {"this_property": ["Our DFT code, r²SCAN single point with density of states (11 atoms, 5×5×5 k-mesh, 1,210-point k-mesh for the density of states): 25 s on 16 vCPUs (Intel Xeon)."]}}